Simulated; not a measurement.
{"property": "binding of a point defect to a dislocation", "host": "GaSb", "host_structure": "zinc-blende", "dislocation": "30° Shockley partial", "burgers_vector": "1/6⟨112⟩, 2.50 Å long", "line": "⟨110⟩", "glide_plane": "{111}", "core": "Ga core", "form": "glide set, with its core atoms paired along the line", "defect": "Au in place of Ga", "series": ["Substitutes for Ga, and its vacancy, at the 30° Shockley partial (Ga core) in GaSb, by defect", "Au in place of Ga at the dislocations of GaSb, by dislocation"], "definition": "The defect's energy in the perfect crystal less that at its best place found at the core, each over the same cell without it, so that a positive value means attraction. The defect is defined by the atoms added and removed, and may take any shape. The main value has the Fermi level at the middle of each method's own gap, and on each side the charge that HSE06 makes stable there, among those found. The cores' own bands keep their filling.", "cell": "A periodic cell of 576 atoms, 17.3 Å long along the line, has two straight dislocations of opposite sign, joined by a ribbon of intrinsic stacking fault. Each lies 21 Å from the nearest other, and the cell was strained to cancel its mean stress, except along the line. The two cores are chemically unlike, and can carry opposite charges, which shifts each one's electrostatic potential. One dislocation takes the defect.", "method": "Plane-wave PAW DFT in our DFT code, at 0 K, with no vibrations or spin–orbit coupling. Every run has a cutoff of 330 eV (the middle of its fade, and below the program's default for many elements), with our DFT code's larger frozen core for Sb, and Gaussian smearing of 0.01 eV. r²SCAN relaxed the structures, at its own lattice. The values in HSE06 and a dielectric-dependent r²SCAN hybrid (6.4% exact exchange, which is 1/ε∞ in r²SCAN) are single points on those. Each supercell's energy follows our DFT code's search for lower electronic states, magnetic ones included. The reference is a perfect supercell of 576 atoms with the same length along the line. Forces are under 0.02 eV/Å, at the k-point (¼, ¼, ¼). Charged cells have Kumagai and Oba's correction, with r²SCAN's static permittivity (a mean of 16.8), and the two cells are aligned by the potential at the atoms farthest from the cores. A charge counts only where our own test finds its carriers bound to the defect, and not spread through the cell or along a core. A carrier that only a hybrid's own relaxation would trap is missed.", "search": "At the core the learned potential PET-MAD made 62 relaxations, from unlike sites and from random leaps. At each charge of the main search another learned potential relaxed 42 starts. DFT relaxed 21 structures: the lowest of those and some sites picked for their strain or bonding, and at other charges its own lowest and some with a bond opened. The perfect crystal was searched likewise, with 6 in DFT.", "known_errors": "This kind of calculation missed its small check against measurements. In Si, r²SCAN binds neutral O 44% and neutral B 90% more strongly than measured, and neutral Au 53% more weakly, though measurements average over sites. A weaker check of sites, mostly against images of nitride alloys, passed with 9 of 10: in eight cases in GaN, AlN and diamond (four from one experiment) r²SCAN puts the solute on the observed side of the core, as its size alone would, and in GaN it picks the dislocation that gathers more Al, but not the one that gathers more Mg. Binding energies in other hosts, and the charge levels, are unchecked. In 15 repeats, a cell with 1.8 times the atoms changed r²SCAN's binding by 0.025 eV (3%) on average, and by up to 0.08 eV (20%) for a charged dopant in GaAs. In 5, a longer line changed it by 0.016 eV (1%) on average. In 29 random cases, two searches from different seeds, one twice as wide and neither with exchanges of atoms, gave main values within 0.05 eV in 25. For a vacancy and an interstitial in SiC they differed by 0.6 and 0.7 eV (19 and 66%). In 6 cases the energy at some charge differed by over 0.1 eV, so the other charges and the levels are less sure. On 67 bindings in 14 semiconductors, r²SCAN in VASP differed by 0.024 eV (2%) on average, and at most by 0.18 eV (43%), for Cu in InP. That leaves out five in which VASP ended in another spin state, and those in which it gave no value. In 58 tests of r²SCAN, PBEsol and RPBE on small cells, these settings gave forces within 0.5% of those at 600 eV with the default cores.", "doubts": ["Some of these results are doubtful; see the notes after them."], "charge": {"at_the_core": 0, "in_the_perfect_crystal": -2}, "binding_energy_eV": {"r²SCAN": 0.49, "HSE06": 0.49, "dielectric-dependent r²SCAN hybrid": 0.47}, "agreement": "All find attraction. They span 0.02 eV, or 4% of their mean size.", "by_charge": {"+2": {"r²SCAN at the core": "3 Sb at 2.58–2.64 Å, 0.0 μB, but not stable while the clean core is neutral, so the core itself may hold these carriers", "r²SCAN in the perfect crystal": "leaves holes in a band"}, "+1": {"r²SCAN at the core": "3 Sb at 2.58–2.65 Å, 1.0 μB, but not stable while the clean core is neutral, so the core itself may hold these carriers", "r²SCAN in the perfect crystal": "not calculated"}, "0": {"r²SCAN at the core": "1 Ga + 3 Sb at 2.58–2.71 Å, 0.0 μB", "r²SCAN in the perfect crystal": "4 Sb at 2.65–2.66 Å, 0.0 μB", "binding_eV": {"r²SCAN": 0.57, "HSE06": 0.82}}, "−1": {"r²SCAN at the core": "4 Sb at 2.68–2.71 Å, 1.0 μB", "r²SCAN in the perfect crystal": "4 Sb at 2.64–2.66 Å, 1.0 μB", "binding_eV": {"r²SCAN": 0.33, "HSE06": 0.39}}, "−2": {"r²SCAN at the core": "4 Sb at 2.66–2.68 Å, 0.0 μB, and metastable, as freeing carriers to a band gains 0.06 eV", "r²SCAN in the perfect crystal": "4 Sb at 2.64 Å, 0.0 μB"}}, "charge_levels": {"about": "Transitions between the charges that count, in eV above the perfect crystal's valence edge, so with no shallow, hydrogen-like ones. HSE06 has only the charges that r²SCAN makes stable, or nearly so, in or near its gap, at the core or in the crystal. The core's are given only within the window in which the clean core stays neutral, as judged by the clean array's bands and by opening a bond to trap two carriers.", "r²SCAN": {"crystal's_gap": 0.42, "in_the_perfect_crystal": {"0/−1": 0.1, "−1/−2": 0.23}, "window": [0.09, 0.36], "at_the_core": "none found", "binding_eV_with_the_Fermi_level_at_the_window's_ends": [0.57, 0.2]}, "HSE06": {"crystal's_gap": 0.78, "in_the_perfect_crystal": {"0/−1": 0.14, "−1/−2": 0.31}, "window": [0.1, 0.69], "at_the_core": {"0/−1": 0.57, "−1/−2": 0.62}, "binding_eV_with_the_Fermi_level_at_the_window's_ends": [0.82, 0.08]}}, "by_place": {"about": "r²SCAN's binding at each unlike place that it relaxed, with the charge 0 there and in the perfect crystal.", "columns": ["x from the core's middle (Å)", "y", "the clean site's volume (% over the crystal's)", "nearest atoms", "binding (eV)"], "rows": [[0.1, 0.6, -4.7, "1 Ga + 3 Sb at 2.58–2.71 Å", 0.57], [0.0, 0.6, -5.2, "1 Ga + 3 Sb at 2.58–2.71 Å", 0.56], [2.0, -3.1, 5.0, "4 Sb at 2.68–2.73 Å", 0.49], [0.1, 0.6, -4.7, "3 Sb at 2.58–2.60 Å", 0.39], [-11.2, 10.9, 0.1, "4 Sb at 2.64–2.66 Å", 0.11, "between the dislocations"], [1.9, -3.3, 5.0, "4 Sb at 2.65–2.70 Å", -0.09]]}, "structures_in_r²SCAN": {"about": "Of the main states. Atoms are given in Å from the guest, with z along the line, and at the core y normal to {111}. The crystal's nearest neighbours are 2.66 Å apart. A Löwdin charge depends on its basis, and suits only a comparison of the two places.", "clean_core": {"period_ang": 8.67, "in_8.67_ang_of_line": {"rings_of_3_4_5_or_7_atoms": {"5": 3}, "atoms_without_their_four_usual_neighbours": {"Ga bonded to 1 Ga and 3 Sb": 2}}, "shortest_and_longest_bonds_ang": {"Ga–Sb": [2.61, 2.76], "Ga–Ga": [2.51, 2.51]}, "least_and_greatest_bond_angle_deg": [87, 130]}, "at_the_core": {"ang_from_the_core's_middle": 0.6, "side": "the extra half-plane's (compressed)", "clean_site's_Voronoi_volume_percent_over_the_crystal's": -4.7, "clean_site's_neighbours": {"Ga": 1, "Sb": 3}, "electron's_potential_energy_at_the_clean_site_over_the_far_atoms'_eV": 0.5, "nearest_atoms": "1 Ga + 3 Sb at 2.58–2.71 Å", "ang_off_its_site": 0.11, "host_atoms_that_moved_over_0.3_bonds": 0, "Lowdin_charge_e": 0.57, "moment_added_to_the_cell_muB": 0.0, "atoms": ["Au 0.00 0.00 0.00", "Ga -0.26 0.07 2.56", "Sb -2.30 -1.22 -0.26", "Sb 0.03 2.57 -0.72", "Sb 1.95 -1.09 -1.53", "Ga 3.38 -0.26 0.63", "Sb 2.11 -1.11 2.83", "Ga -1.31 3.54 1.33", "Ga -3.72 -0.28 1.75", "Ga -3.35 -0.25 -2.60", "Sb -0.08 2.57 3.42", "Ga -2.05 -3.85 -0.08", "Ga 2.46 3.45 -1.06", "Sb 3.64 2.40 1.03", "Ga 1.88 -3.73 -1.81", "Ga -1.20 3.27 -2.95", "Sb -2.28 -1.11 3.85", "Sb -3.70 2.40 1.52"]}, "in_the_perfect_crystal": {"nearest_atoms": "4 Sb at 2.64 Å", "ang_off_its_site": 0.0, "host_atoms_that_moved_over_0.3_bonds": 0, "Lowdin_charge_e": 0.54, "moment_added_to_the_cell_muB": 0.0, "charge_correction_eV": 0.17, "atoms": ["Au 0.00 0.00 0.00", "Sb 1.25 -0.88 2.15", "Sb 0.00 2.64 0.00", "Sb 1.25 -0.88 -2.15", "Sb -2.49 -0.88 0.00", "Ga 0.05 -0.04 4.32", "Ga 0.05 -0.04 -4.32", "Ga -3.76 -0.04 -2.13", "Ga -1.22 3.56 2.13", "Ga -1.22 3.56 -2.13", "Ga -3.76 -0.04 2.13", "Ga 2.46 3.56 0.00", "Ga -2.54 -3.50 0.00", "Ga 3.73 -0.04 2.20", "Ga 1.28 -3.50 -2.20", "Ga 1.28 -3.50 2.20", "Ga 3.73 -0.04 -2.20"]}}, "notes_on_the_results": {"doubts": ["Our DFT code warned of gap_may_close in HSE06 and the dielectric-dependent r²SCAN hybrid."]}, "run_times": ["r²SCAN relaxation of the host alone in the dipole's cell, with a search for lower electronic states, in our DFT code (576 atoms): 65 s on one H100.", "a search of a defect's sites and shapes, with the learned potential PET-MAD, 2 runs (576 atoms): 147 to 199 s each on 16 vCPUs (AMD EPYC, Intel Xeon).", "r²SCAN relaxation of the defect in the dipole's cell, with a search for lower electronic states, in our DFT code, 21 runs (576 atoms): 79 to 452 s each on one H100.", "relaxations with a learned potential, and not DFT, 9 runs (576 atoms): 3 to 13 s each on one shared H100.", "r²SCAN relaxation of the host after the guest has left, in the dipole's cell, with a search for lower electronic states, in our DFT code, 2 runs (576 atoms): 78 s each on one H100.", "HSE06 single point of the defect in the dipole's cell, with a search for lower electronic states, in our DFT code, 6 runs (576 atoms): 165 to 408 s each on one H100.", "HSE06 single point of the host alone in the dipole's cell, with a search for lower electronic states, in our DFT code (576 atoms): 136 s on one H100.", "r²SCAN relaxation of carriers that the clean core traps, in the dipole's cell, with a search for lower electronic states, in our DFT code, 2 runs (576 atoms): 66 to 72 s each on one H100.", "HSE06 single point of carriers that the clean core traps, in the dipole's cell, with a search for lower electronic states, in our DFT code (576 atoms): 133 s on one H100.", "dielectric-dependent r²SCAN hybrid single point of the defect in the dipole's cell, with a search for lower electronic states, in our DFT code (576 atoms): 185 s on one H100.", "dielectric-dependent r²SCAN hybrid single point of the host alone in the dipole's cell, with a search for lower electronic states, in our DFT code (576 atoms): 178 s on one H100.", "r²SCAN relaxation of the host alone in the perfect supercell, with a search for lower electronic states, in our DFT code (576 atoms): 57 s on one H100.", "r²SCAN relaxation of the defect in the perfect supercell, with a search for lower electronic states, in our DFT code, 6 runs (576 atoms): 79 to 133 s each on one H100.", "HSE06 single point of the defect in the perfect supercell, with a search for lower electronic states, in our DFT code, 3 runs (576 atoms): 164 to 218 s each on one H100.", "HSE06 single point of the host alone in the perfect supercell, with a search for lower electronic states, in our DFT code (576 atoms): 136 s on one H100.", "dielectric-dependent r²SCAN hybrid single point of the defect in the perfect supercell, with a search for lower electronic states, in our DFT code (576 atoms): 179 s on one H100.", "dielectric-dependent r²SCAN hybrid single point of the host alone in the perfect supercell, with a search for lower electronic states, in our DFT code (576 atoms): 161 s on one H100."]}